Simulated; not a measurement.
{"formula": "WMnCoIr", "space_group": "Pmmm", "property": "optical response and colour of a metal", "method": {"name": "r²SCAN", "program": "dft", "known_error": "In our tests on 21 metals, its reflectance near 633 nm missed the measured one by 4 percentage points in the median, but by 19 to 28 in copper, TiN and AuAl₂, and in an earlier test by 38 in VN."}, "notes": ["The spectrum is that of independent particles, without local fields or spin–orbit coupling. The free electrons' damping isn't calculated, but taken as 0.1 eV. The transitions between bands are smeared by 0.1 eV, and their lifetimes, which would smooth peaks and dips, are left out.", "A reflectance is a flat surface's at normal incidence, and the colour is that of its mirror reflection in daylight. They and ε are means over polarisations. The film is free-standing and has that mean ε, and the sunlight is AM1.5G. The sphere is far smaller than the wavelength, and a value for a range is a mean over photon energy.", "These are the figures of the magnetic order that is given, and can change much with that order. The plasma energy and colour can be far off if the moments are false.", "The lowest plasmon is taken as the first energy at which ε₁ rises through zero with an ε₂ under 2, or under 5 if that zero is sharp. The strongest peak of energy loss can lie far higher. Over 8 eV ε₁ often grazes zero, so the plasmon can be many eV wide, and another zero could have counted. Its energy hasn't been tested against measurement.", "The remaining notes are on the crystal's structure and ground state.", "r²SCAN puts the magnetic metals Cr, Fe and Co too low in energy beside many of their compounds, so one that has been made can seem unstable, most of all where that element is among its competing phases.", "r²SCAN can give a metal moments that are too large, or that the real one lacks, and can choose the wrong order."], "structure": {"cell": {"a": 3.663, "b": 3.786, "c": 3.789}, "sites": [["W", "1a", 0, 0, 0], ["Mn", "1f", 0.5, 0.5, 0], ["Co", "1d", 0.5, 0, 0.5], ["Ir", "1g", 0, 0.5, 0.5]], "relaxed_in": "r²SCAN", "starting_structure": "a calculated one from the Alexandria database"}, "values": {"unscreened_plasma_energy_of_free_electrons_eV": 5.14, "least_unscreened_plasma_energy_over_polarisations_eV": 4.84, "polarisation_of_plasmon_and_onset": "along b", "lowest_plasmon_eV": 15.91, "interband_onset_eV": null, "reflectance_percent": {"450 nm": 63, "550 nm": 64, "633 nm": 62, "650 nm": 62}, "permittivity_at_633_nm": {"ε1": 7.7, "ε2": 42}, "interband_ε2": {"0.5 eV": 39, "0.75 eV": 35, "1 eV": 37, "1.25 eV": 40, "1.5 eV": 40, "2 eV": 41, "3 eV": 27, "5 eV": 9.5}, "colour_CIELAB": {"L*": 83, "a*": -1, "b*": 1, "C*": 1}, "sunlight_absorbed_by_an_opaque_piece_percent": 37, "daylight_through_a_10_nm_film_percent": 10, "width_of_hyperbolic_range_eV": 0.0, "absorption_of_a_small_sphere_in_water_um2_per_um3": {"400 to 700 nm": 7.7, "700 to 1350 nm": 3.0}, "mean_interband_ε2_from_800_to_2500_nm": 38}, "ground_state": {"method": "r²SCAN", "program": "dft", "energy_above_hull_meV_per_atom": 151, "magnetic_order": "ferrimagnetic"}, "notes_on_the_results": {"notes": ["The free electrons' plasma energy is 5.14 eV (4.9 along a, 5.6 along b and 4.8 along c). The plasmon is given for light polarised along b, where the crystal conducts best. That polarisation's ε₁ first rises through zero at 0.86 eV, but with an ε₂ of 38 that is too damped to count as a plasmon. The lowest zero that is sharp, or has little loss, is the plasmon at 15.91 eV.", "Up to 8 eV, the mean ε₂ of the transitions between bands has a local peak of 42 at 1.7 eV. For light polarised along b, the ε₂ of the transitions between bands is already over 1 at 0.3 eV, the lowest energy that is looked at, so no onset is given. A clear window, in which it stays under 1 just above the plasmon, is looked for only where the plasmon lies under 5 eV.", "At 633 nm, depending on the polarisation, it reflects 64% along a, 62% along b and 61% along c, a contrast of 4 points by the unrounded values.", "The absorption of a small sphere of it in water has no strong, clear peak between 0.5 and 5 eV, but rises to 47 μm² per μm³ by 5 eV. The sphere's plasmon needs ε₁ near −3.5 and a small ε₂.", "From 2.19 eV to 2.43 eV, ε₁ is negative for one polarisation and positive for another, and that is the widest of several such stretches. But to count as hyperbolic it has to be larger in size than ε₂ in both, and no such range is 0.05 eV wide. Within that stretch it comes nearest at 2.24 eV, where ε is −3.1 + 41i along a, 2.2 + 38i along b and 2.7 + 38i along c."]}, "run_times": {"this_property": ["r²SCAN single point with independent-particle optics (4 atoms, 4,056 k-points, 2,028-point k-mesh for the optics, 71 bands, k·p interpolation between the k-points, spin-polarised): 67 s on 16 vCPUs (AMD EPYC)."]}}